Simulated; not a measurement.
{"formula": "Pb2SmAl3O8", "space_group": "Pn-3m", "property": "Bader charges", "method": {"name": "r²SCAN, with Bader's analysis of the density", "program": "our DFT code", "known_error": "In our tests on ten compounds of lanthanides with 4f in the core, our DFT code's charge on the lanthanide was 0.03 to 0.08 e higher than VASP's, and no other element's differed by more."}, "notes": ["Sites are numbered by element in the order of the structure's list, and are given only where an element's atoms differ by 0.05 e or more.", "A Bader charge is not an oxidation state: in a salt it's usually smaller, and in an alloy it also counts how the atoms share the space.", "Our own script averages the atoms' charges, and gives any maximum of the density on a bond between two like atoms of a non-metal or metalloid to those atoms.", "The values leave out spin–orbit coupling.", "The remaining notes are on the crystal's structure and ground state.", "Sm is calculated as trivalent, with its 4f electrons held in the core, so their moment and levels are left out. Its PAW file is pslibrary's, regenerated with an added f projector that was set by agreement with VASP.", "Sm's empty 4f level may really lie below the conduction band, and narrow the gap.", "The gap in r²SCAN is usually too narrow, unless a real 4f level lies inside it.", "With spin–orbit coupling a gap in r²SCAN is usually too narrow, so it needn't be nearer the real one than the gap without.", "The ground state's values with spin–orbit coupling are our DFT code's without it, plus the changes that VASP finds in r²SCAN, since our DFT code can't add it with our PAW files that hold 4f electrons in the core."], "caution": "The crystal's structure or ground state is in some doubt; see the notes after the results.", "structure": {"origin_choice": 2, "cell": {"a": 9.506}, "sites": [["Pb", "8e", 0.3832, 0.3832, 0.3832], ["Sm", "4b", 0, 0, 0], ["Al", "12f", 0.5, 0.25, 0.75], ["O", "8e", 0.1404, 0.1404, 0.1404], ["O", "24k", 0.0928, 0.0928, 0.7642]], "relaxed_in": "r²SCAN", "starting_structure": "a measured one from the Crystallography Open Database"}, "values": {"mean_charges_e": {"Pb": 1.35, "Sm": 2.25, "Al": 2.57, "O": -1.58}, "charges_of_unlike_sites_e": {"O1": -1.3, "O2": -1.67}, "mean_basin_volumes_Å3": {"Pb": 25.3, "Sm": 15.5, "Al": 3.5, "O": 17.3}}, "ground_state": {"method": "r²SCAN", "program": "our DFT code", "energy_above_hull_meV_per_atom": 18, "magnetic_order_without_4f_moments": "none"}, "notes_on_the_results": {"notes": ["The remaining notes are on the crystal's structure and ground state.", "The ground state's band edges weren't searched for again with spin–orbit coupling, so its gap with that may be too wide."]}, "run_times": {"this_property": ["Our DFT code, r²SCAN single point with Bader charges (56 atoms, 54 k-points): 27 s on 16 vCPUs (AMD EPYC)."]}}